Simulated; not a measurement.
{"formula": "CaMgSi2O6", "space_group": "C2/c", "property": "orbital make-up of the electronic states", "method": {"name": "r²SCAN, with Löwdin's projections of the states", "program": "our DFT code", "known_error": "In our tests on 61 crystals, our DFT code and VASP agreed within 0.05 eV on a centre and 1 point on a share nine times in ten, but another choice of orbitals often changes a share by 10 to 60% of itself, and typically moves a centre by 0.1 eV, or by 0.3 for an early metal's d and 0.7 for a metal's p."}, "notes": ["Our DFT code projects the states on free atoms' orbitals, made orthogonal by Löwdin's method, and our own script averages over energy, so counts and shares are approximate.", "A shell's centre is the mean energy of the middle 80% of its filled states, over all its element's atoms, and its marks are the means around their 10% and 90% points. Its count includes its share of the bonds, so a formally empty shell has one too.", "What a shell has below the lowest energy that is counted, as in the 2s bands of N, O and F, is left out, so its count can be short.", "Energies are from the valence-band top, and states are counted down to −12 eV. A shell may have gaps between its marks, so its centre is a mean and needn't be a level. Weight in a distant band can pull a mark far out, and the centre too.", "The shares of the highest filled and the lowest empty state are means over any states that are degenerate with them. Those within 0.3 eV can differ, since a flatter band nearby can outweigh that state.", "The empty d shell of Ca is projected on for the shares, and not for the counts.", "The d shell of Ca is wide enough to take in part of the neighbours' states, so its weight in the filled states can be too high.", "The remaining notes are on the crystal's structure and ground state.", "A crystal with this formula and space group has been made, but this one began from another, predicted structure, and needn't have the same arrangement of atoms.", "The gap in r²SCAN is typically 20 to 30% too narrow, by our tests."], "caution": "Some of these results are doubtful; see the notes after them.", "values": {"filled_shells": {"Si 3p": {"electrons_per_atom": 0.9, "centre_eV": -4.09, "lower_mark_eV": -6.7, "upper_mark_eV": -1.8}, "O 2p": {"electrons_per_atom": 5.3, "centre_eV": -2.29, "lower_mark_eV": -5.4, "upper_mark_eV": -0.5}}, "shares_within_0.3_eV_of_the_valence_band_top_percent": {"O 2p": 97, "Ca 3d": 1, "Si 3p": 1, "the rest": 2}, "shares_within_0.3_eV_of_the_conduction_band_bottom_percent": {"Ca 3d": 5, "Si 3p": 3, "O 2p": 2, "the rest": 90}, "shares_of_the_highest_filled_state_percent": {"O 2p": 98, "Ca 3d": 1, "the rest": 1}, "shares_of_the_lowest_empty_state_percent": {"Ca 3d": 5, "Si 3p": 2, "the rest": 93}}, "structure": {"cell": {"a": 10.279, "b": 9.494, "c": 5.51, "beta": 112.22}, "sites": [["Ca", "4e", 0, 0.1065, 0.25], ["Mg", "4e", 0, 0.7484, 0.25], ["Si", "8f", 0.2044, 0.4161, 0.1759], ["O", "8f", 0.1148, 0.274, 0.1232], ["O", "8f", 0.1262, 0.0996, 0.6934], ["O", "8f", 0.1588, 0.4813, 0.8741]], "relaxed_in": "r²SCAN", "starting_structure": "a calculated one from the Alexandria database"}, "ground_state": {"method": "r²SCAN", "program": "our DFT code", "energy_above_hull_meV_per_atom": 80, "magnetic_order": "none"}, "notes_on_the_results": {"notes": ["The rest of the states lies in shells that aren't named, such as most elements' outer s, or in no orbital, as between the atoms. At the conduction-band bottom it is so large that the named shells are a poor description. Most metals' empty p shells aren't projected on, so their neighbours' counts and shares take in part of that weight.", "The remaining notes are on the crystal's structure and ground state.", "The crystal lies 80 meV per atom above another structure of this formula, a measured one (COD 1000007) in space group C2/c too but with its atoms arranged differently."]}, "run_times": {"this_property": ["Our DFT code, r²SCAN single point with density of states, 2 runs (20 atoms, 80 k-points, 891-point k-mesh for the density of states): 22 to 58 s each on 16 vCPUs.", "Of these, the runs added for the analysis of the shells (methods run: r²SCAN) used 15 vCPU-minutes.", "Of these, the runs added for the analysis of the band edges (methods run: r²SCAN) used 5.9 vCPU-minutes.", "A calculation may also rest on runs that weren't added for it."]}}